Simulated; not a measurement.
{"formula": "NbSbO4", "space_group": "Pna2_1", "property": "electric field gradients and quadrupole couplings", "method": {"name": "r²SCAN", "program": "dft", "known_error": "In our tests on 74 crystals, 83 quadrupole couplings of various elements lay typically 10% from the measured ones, and within 25% four times in five, though small ones can be far off."}, "notes": ["The gradients are for atoms at rest. Vzz is the tensor's principal value of largest size. A coupling is the size of eQVzz/h, for the isotope's tabulated quadrupole moment Q (Stone, IAEA, INDC(NDS)-0833, 2021). A site's number counts its element's sites in the structure's order.", "Spin–orbit coupling is left out, which can move the gradients at and beside Sb. In our tests it moved some heavy elements' by next to nothing, and Bi's in Bi₂Se₃ by over half.", "The remaining notes are on the crystal's structure and ground state.", "The gap in r²SCAN is typically 20 to 30% too narrow, by our tests."], "caution": "Some of these results are doubtful; see the notes after them.", "values": {"sites": {"Nb": {"Vzz_1e21_V_per_m2": 7.98, "asymmetry": 0.41, "isotope": "93Nb", "quadrupole_coupling_size_MHz": 61.8, "highest_NQR_line_MHz": 10.2}, "Sb": {"Vzz_1e21_V_per_m2": -34.2, "asymmetry": 0.24, "Vzz_axis": "at 45° to its shortest bond (to O)", "isotope": "121Sb", "quadrupole_coupling_size_MHz": 449, "highest_NQR_line_MHz": 133}, "O1": {"Vzz_1e21_V_per_m2": -2.31, "asymmetry": 0.37, "isotope": "17O", "quadrupole_coupling_size_MHz": 1.43, "highest_NQR_line_MHz": 0.419}, "O2": {"Vzz_1e21_V_per_m2": -1.51, "asymmetry": 0.69, "isotope": "17O", "quadrupole_coupling_size_MHz": 0.935, "highest_NQR_line_MHz": 0.261}, "O3": {"Vzz_1e21_V_per_m2": -8.14, "asymmetry": 0.82, "isotope": "17O", "quadrupole_coupling_size_MHz": 5.04, "highest_NQR_line_MHz": 1.37}, "O4": {"Vzz_1e21_V_per_m2": 6.06, "asymmetry": 0.57, "isotope": "17O", "quadrupole_coupling_size_MHz": 3.75, "highest_NQR_line_MHz": 1.07}}}, "structure": {"cell": {"a": 5.566, "b": 4.928, "c": 11.918}, "sites": [["Nb", "4a", 0.1063, 0.0142, 0], ["Sb", "4a", 0.0414, 0.4526, 0.2531], ["O", "4a", 0.0771, 0.702, 0.4358], ["O", "4a", 0.1391, 0.2183, 0.5369], ["O", "4a", 0.1467, 0.8344, 0.8356], ["O", "4a", 0.1723, 0.1667, 0.146]], "relaxed_in": "r²SCAN", "starting_structure": "a measured one from the Crystallography Open Database"}, "ground_state": {"method": "r²SCAN", "program": "dft", "energy_above_hull_meV_per_atom": 0, "magnetic_order": "none"}, "notes_on_the_results": {"notes": ["By Löwdin's projections, Sb's p orbital along the axis of Vzz holds 0.79 electrons, and the two across it 0.50 each on average. These counts move charge from anions to cations, so they compare only between sites with like neighbours, and to about 0.03 electron. They can explain a change of tens of percent in a gradient, but no smaller one.", "Where the asymmetry is near 1, Vzz's sign and axis say little."]}, "run_times": {"this_property": ["r²SCAN single point with electric field gradients (24 atoms, 120 k-points): 34 s on 4 vCPUs (AMD EPYC).", "r²SCAN single point (24 atoms, 120 k-points): 54 s on 4 vCPUs (AMD EPYC).", "Together these used 5.9 vCPU-minutes."]}}